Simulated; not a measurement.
{"title": "A matched pair for the selective deposition of HfO₂: HfCl₄, with SiMe₂Cl₂ as the inhibitor, on W(110) and on SiO₂", "precursor": "HfCl₄ [hafnium tetrachloride]", "inhibitor": "SiMe₂Cl₂ [dichlorodimethylsilane]", "co-reactant": "H₂O [water]", "series": ["Selective deposition: HfCl₄ [hafnium tetrachloride], after each inhibitor, on two surfaces. The first is bare W(110), and the second is amorphous SiO₂ with 4.1 OH per nm²"], "method": "Plane-wave PAW DFT, on periodic slabs. Learned potentials quenched any glass and proposed the poses and paths, and r²SCAN+rVV10 refined the lowest, so it gives the structures, bond lengths and charges. The other functionals' energies are single points on those structures, with hybrids only where the slab has a gap. A lower pose or path may exist, and only a few sorts of first reaction were searched. On a layer those were up to three sorts at what is left of the surface, and one attack on the inhibitor.", "known_errors": "Such calculations failed our test of whether they predict a measured selectivity. A kinetic rule, which we fixed beforehand, turned their energies into a call of growth on one surface, on the other, or with no selectivity. It was right for 22 of 50 published cases (44%), where always saying “no selectivity” is right for 25. Of the 25 selective cases it got 6 and had 3 backwards, and it called 9 of the other 25 selective. Where all the functionals agreed it was right for 19 of 38. On 24 further cases it got 11, as does that same guess. This tests the slabs, the energies and that rule together, and says nothing of any one energy's accuracy. The simpler comparisons of rates that are given here weren't tested themselves, and neither they nor the methods' agreement should be read as a forecast of whether or where a film grows. Each surface is one small, ideal patch, which is taken to stay as it is. A rate is that of the most reactive site that was found, however scarce, so a face with few such sites can seem as reactive as one with many. Steps, grain boundaries, dirt, later reactions, the precursor's decomposition in the gas and the growth of nuclei are left out, so a ratio of first steps' rates isn't a film's selectivity. This method's transition states missed our check against measurements: r²SCAN+rVV10 put 18 of 19, mostly of small molecules on silicon and metals, lower against the gas than experiments do, and was off by 0.38 eV on average (76% of their mean size, or 3.7 decades in a rate at 250 °C), and rev-vdW-DF2 by 0.30 eV (59%). A second check judged r²SCAN+rVV10's mean errors by pass marks that we fixed beforehand. Its measurements are mostly of small molecules, and its desorptions mostly of weakly bound ones, near 200 K. The 55 free-energy barriers to desorption from metals were 22% off, mostly too high, which passes, but is no better than guessing one value for all (rev-vdW-DF2 was 30% off, mostly too low, and misses). Without Au and Ag r²SCAN+rVV10's error is 32%, which would miss. The 31 on bare oxides and graphite were 18% off, which passes (rev-vdW-DF2 was 29% off, and misses). The 20 prefactors of desorption were 1.5 decades off, mostly too high, which only just passes, but is no better than guessing one value for all. The 16 free-energy barriers to a first reaction on metals were 26% off, mostly too low, which misses (rev-vdW-DF2 was 26% off, mostly too low, and misses). The 14 free-energy barriers to a layer's decomposition on metals were 51% off, mostly too high, which misses, and is no better than guessing one value for all (rev-vdW-DF2 was 50% off, and misses). The worst was four times too high, in a perfect layer that left its fragments no free site, and 3 more layers gave no value. The 10 chances that a precursor reacts at a collision were 4.2 decades off, too high in 8, which misses, and is no better than guessing one value for all (rev-vdW-DF2 was 4.0 decades off, too high in 8, and misses). About half of those references are our estimates from the dose that saturates a face, whereas the calculation is for its best site. The 12 chances that H₂ or CH₄ reacts at a collision with a metal were 1.6 decades off, too high in 12, which passes (rev-vdW-DF2 was 1.0 decades off, too high in 10, and passes). The 43 full layers' densities were 27% off, which misses. On metals the outcome was right for 42 of 43 molecules that react on heating, and 18 of 27 that leave whole, which misses. Another 5 of its slowest cases hadn't ended. No rate was checked for a precursor of Mo, Ru or Hf, on a native oxide, or for any precursor on a layer. The SiO₂ slab isn't in its lowest form. The values here count from the slab as it was prepared, unless they say otherwise.", "definitions": "Energies are electronic ones, in eV, with no zero-point term. A binding energy, a top and a reaction energy count from the surface and the molecule apart, and are negative where they lie lower. A reaction's top is its highest saddle, or what stands in for one, and its products may lie higher still. Its barrier is that top above the whole molecule's bound state, as it's given. No barrier was searched between that state and the gas or a path's start, so the desorption barrier is taken as the binding's size. A reaction's values are those of the site where its path was followed, and its product may lie lower at another. A table of the fastest reaction's rates takes each method's own fastest at each temperature. But on a layer each reaction's way in from the gas was followed too, and gives the top where it's the harder step. A layer's loss counts from the intact layer, with any co-reactant apart. It's that of one of the better-held molecules, so a weaker one may go sooner, and the last ones later. A method that has no value for it is given r²SCAN+rVV10's in the fates. Those and the uptakes are a freshly dosed layer's, before any co-reactant. A star marks what is bound to the surface, and ·H a molecule or ligand that has taken up a hydrogen.", "rates": {"about": "Rates are by transition-state theory, from each named method's energies on r²SCAN+rVV10's structures, with a value for each temperature. The spread is the range of the methods' logarithms. rev-vdW-DF2 and optB88-vdW are close kin, so their agreement shows little. Gases are ideal, with their translation, rigid rotation, symmetry number and spin. Calculated vibrations are r²SCAN+rVV10's harmonic ones, of the whole molecule and of the surface's light atoms that it engages. A small imaginary one counts as real, and any under 50 cm⁻¹ is raised to that. Vibrations from the clean face are r²SCAN+rVV10's harmonic ones for the same sort of state without the inhibitor, so they leave out any entropy that crowding takes. Estimated vibrations come from a rule of ours, which turns a gas's rigid motions into soft vibrations and is fitted to calculated ones, so their prefactors are only typical ones. On 919 calculated states, most of them outside that fit, it misses the free energy's thermal part by 12% on average (about 13-fold in a rate at 280 °C), and by far more with bulky ligands, so it's shifted to match a like calculated state where there is one. Every site is taken to cover 0.2 nm², to match the calculated one, to ignore its neighbours and to trap each molecule that strikes it while it's empty. Desorption follows from that by detailed balance. “At once” marks a constant over kT/h, about 10¹³ s⁻¹, where this theory fails and no spread is given. A reaction's rate is how fast an unreacted site is converted for good, if that were its only reaction. A product can fall back until its by-product leaves, or until a further step uses it up, which is assumed to take a second. Only the time that a site spends unreacted is counted, so a rate can exceed that step's. A layer's group that leaves as a molecule counts as lost only once it's in the gas. The rate includes the wait for a molecule, so it can't exceed the collisions, and methods that all reach that limit may still differ on the barrier. Tunnelling, other conformers and a weakly bound molecule's free gliding are left out, so the spread isn't the whole error. These are single steps on an ideal face, and not rates of growth.", "celsius": [150, 250, 350], "pressures_Pa": {"precursor": 10, "inhibitor": 100, "co-reactant": 100}}, "surfaces": {"W(110)": {"is": "bare W(110)", "work_function_eV": {"r²SCAN+rVV10": 4.99}}, "SiO₂": {"is": "amorphous SiO₂ with 4.1 OH per nm²", "note": "This is one patch of 1.5 nm² of one glass, whose sites differ from each other and from other patches'. It has strained small rings, and hollows about 5 Å deep.", "slab's_band_edges_from_the_vacuum_eV": {"r²SCAN+rVV10": {"highest_filled": -8.15, "lowest_empty": -1.93}, "HSE06-D3(BJ)": {"highest_filled": -9.09, "lowest_empty": -1.75}}}}, "precursor_on_the_clean_surfaces": {"W(110)": {"cell": "1.13 nm², 64 atoms before the gas, 3×3 k-points and 510 eV", "whole_molecule": {"held_by": "4 bonds between its Hf and the face's W and 3 bonds between its Cl and the face's W", "shortest_distances_Å": {"its Hf to the face's W": 2.76, "its Cl to the face's W": 2.51}, "its_most_stretched_bond": "Hf–Cl, by 10%", "bader_charge_of_the_bound_molecule_e": -0.65, "binding_energy_eV": {"r²SCAN+rVV10": -3.09, "rev-vdW-DF2": -2.74, "optB88-vdW": -2.7, "spread": "0.39 eV (13%)"}, "vibrations": "calculated", "desorption": {"log10_prefactor_per_second_at_250_C": 17.4, "log10_rate_constant_per_second": {"r²SCAN+rVV10": [-18.1, -11.3, -6.7], "rev-vdW-DF2": [-14.0, -8.0, -3.9], "optB88-vdW": [-13.5, -7.6, -3.6], "spread": [4.6, 3.7, 3.1]}}}, "fastest_reaction_by_r²SCAN+rVV10_at_250_C": {"equation": "HfCl₄ → HfCl₃* + Cl*", "doubts": ["Some of these results are doubtful; see the notes after them."], "sort": "scission of its Hf–Cl bond", "lengths_at_its_top_Å": {"Hf–Cl, parting": 3.27}, "bader_charge_of_the_gas's_atoms_at_its_end_e": -1.16, "reaction_energy_eV": {"rev-vdW-DF2": -2.66, "optB88-vdW": -2.48}, "vibrations": "calculated", "log10_prefactor_per_second_at_250_C": 12.2, "notes_on_the_results": {"doubts": ["By r²SCAN+rVV10 at 250 °C its product mostly falls back, so its rate rests on the assumed further step, and would be higher if that is quicker, as when its parts move apart on the metal or one of them desorbs."]}}}, "SiO₂": {"cell": "1.45 nm², 101 atoms before the gas, 1×1 k-points and 540 eV", "whole_molecule": {"held_by": "2 bonds between its Hf and the face's O and 2 hydrogen bonds between its Cl and the face's H", "shortest_distances_Å": {"its Hf to the face's O": 2.32, "its Cl to the face's H": 2.36}, "its_most_stretched_bond": "Hf–Cl, by 6%", "bader_charge_of_the_bound_molecule_e": -0.04, "binding_energy_eV": {"r²SCAN+rVV10": -1.32, "rev-vdW-DF2": -1.03, "optB88-vdW": -1.28, "HSE06-D3(BJ)": -1.36, "ωB97M-V": -1.44, "spread": "0.41 eV (31%)"}, "vibrations": "calculated", "desorption": {"log10_prefactor_per_second_at_250_C": 17.4, "log10_rate_constant_per_second": {"r²SCAN+rVV10": [3.0, 5.7, 7.6], "rev-vdW-DF2": [6.4, 8.5, 9.9], "optB88-vdW": [3.5, 6.2, 8.0], "HSE06-D3(BJ)": [2.5, 5.4, 7.3], "ωB97M-V": [1.6, 4.6, 6.7], "spread": [4.8, 3.9, 3.2]}}}, "fastest_reaction_by_r²SCAN+rVV10_at_250_C": {"equation": "O–H* + HfCl₄ → O–HfCl₃* + HCl", "sort": "exchange of its Cl with the face's O–H", "lengths_at_its_top_Å": {"O–H, parting": 1.39, "H–Cl, forming": 1.43, "Hf–O, forming": 2.1}, "reaction_energy_with_the_by_product_in_the_gas_eV": {"r²SCAN+rVV10": -0.56, "rev-vdW-DF2": -0.43, "optB88-vdW": -0.59, "HSE06-D3(BJ)": -0.66, "ωB97M-V": -0.67, "spread": "0.24 eV (43%)"}, "desorption_barrier_of_the_by_product_eV": {"r²SCAN+rVV10": 0.5, "rev-vdW-DF2": 0.4, "optB88-vdW": 0.49, "HSE06-D3(BJ)": 0.43, "ωB97M-V": 0.49, "spread": "0.10 eV (20%)"}, "vibrations": "calculated", "log10_prefactor_per_second_at_250_C": 12.5}}}, "inhibitor_on_the_clean_surfaces": {"W(110)": {"cell": "1.13 nm², 64 atoms before the gas, 3×3 k-points and 510 eV", "whole_molecule": {"held_by": "2 bonds between its Cl and the face's W", "shortest_distances_Å": {"its Cl to the face's W": 2.73}, "bader_charge_of_the_bound_molecule_e": -0.06, "binding_energy_eV": {"r²SCAN+rVV10": -0.84, "rev-vdW-DF2": -0.68, "optB88-vdW": -0.72, "spread": "0.16 eV (19%)"}, "vibrations": "calculated", "desorption": {"log10_prefactor_per_second_at_250_C": 16.3, "log10_rate_constant_per_second": {"r²SCAN+rVV10": [7.4, 9.2, 10.3], "rev-vdW-DF2": [9.3, 10.7, 11.6], "optB88-vdW": [8.8, 10.2, 11.2], "spread": [1.9, 1.5, 1.3]}}}, "fastest_reaction_by_r²SCAN+rVV10_at_250_C": {"equation": "SiMe₂Cl₂ → SiC₂H₆* + Cl* + Cl*, in which further bonds part too", "doubts": ["Some of these results are doubtful; see the notes after them."], "sort": "scission of its Si–Cl bond", "lengths_at_its_top_Å": {"Si–Cl, parting": 2.16}, "bader_charge_of_the_gas's_atoms_at_its_end_e": -1.5, "reaction_energy_eV": {"r²SCAN+rVV10": -3.67, "rev-vdW-DF2": -3.18, "optB88-vdW": -2.98, "spread": "0.69 eV (19%)"}, "vibrations": "calculated", "log10_prefactor_per_second_at_250_C": 12.1, "notes_on_the_results": {"doubts": ["Bonds other than its own changed too, and the energies include that.", "Its reaction energy is that of a lower form of the product, to which no way was calculated."]}}, "other_reactions": [{"equation": "SiMe₂Cl₂ → SiC₂H₆* + Cl* + Cl*", "doubts": ["Some of these results are doubtful; see the notes after them."], "r²SCAN+rVV10": {"reaction_energy_eV": -3.71}, "notes_on_the_results": {"doubts": ["Its reaction energy is that of a lower form of the product, to which no way was calculated."]}}]}, "SiO₂": {"cell": "1.45 nm², 101 atoms before the gas, 1×1 k-points and 540 eV", "whole_molecule": {"held_by": "1 hydrogen bond between its Cl and the face's H", "shortest_distances_Å": {"its Cl to the face's H": 2.38}, "bader_charge_of_the_bound_molecule_e": 0.03, "binding_energy_eV": {"r²SCAN+rVV10": -0.78, "rev-vdW-DF2": -0.75, "optB88-vdW": -0.99, "HSE06-D3(BJ)": -0.93, "ωB97M-V": -0.82, "spread": "0.24 eV (31%)"}, "vibrations": "calculated", "desorption": {"log10_prefactor_per_second_at_250_C": 16.3, "log10_rate_constant_per_second": {"r²SCAN+rVV10": [8.3, 9.8, 10.9], "rev-vdW-DF2": [8.7, 10.1, 11.1], "optB88-vdW": [5.8, 7.8, 9.2], "HSE06-D3(BJ)": [6.5, 8.4, 9.6], "ωB97M-V": [7.8, 9.4, 10.5], "spread": [2.9, 2.3, 1.9]}}}, "fastest_reaction_by_r²SCAN+rVV10_at_250_C": {"equation": "O–H* + SiMe₂Cl₂ → O–SiMe₂Cl* + HCl", "sort": "exchange of its Cl with the face's O–H", "lengths_at_its_top_Å": {"O–H, parting": 1.0, "Si–Cl, parting": 2.3, "H–Cl, forming": 2.37, "Si–O, forming": 2.0}, "reaction_energy_with_the_by_product_in_the_gas_eV": {"r²SCAN+rVV10": -0.33, "rev-vdW-DF2": -0.32, "optB88-vdW": -0.49, "HSE06-D3(BJ)": -0.42, "ωB97M-V": -0.4, "spread": "0.17 eV (52%)"}, "desorption_barrier_of_the_by_product_eV": {"r²SCAN+rVV10": 0.3, "rev-vdW-DF2": 0.25, "optB88-vdW": 0.31, "HSE06-D3(BJ)": 0.27, "ωB97M-V": 0.26, "spread": "0.06 eV (20%)"}, "vibrations": "calculated", "log10_prefactor_per_second_at_250_C": 11.2}}}, "inhibitor_layers": {"W(110)": {"form": "a layer of SiC₂H₆ and Cl from SiMe₂Cl₂, held by Si–W bonds (SiMe₂Cl₂ → SiC₂H₆* + 2 Cl*)", "doubts": ["Some of these results are doubtful; see the notes after them."], "molecules_in_the_cell": 3, "molecules_per_nm2": 2.0, "height_Å": 4.5, "bonds_to_the_face_of_its_largest_fragment": {"Si–W": {"for_each_molecule": 3.0, "mean_Å": 2.66}, "C–W": {"for_each_molecule": 0.3, "mean_Å": 2.61}}, "share_of_the_face_hidden_from_above": 0.83, "widest_opening_from_above_Å": 2.4, "widest_opening_with_one_missing_Å": 4.2, "energy_of_adding_the_first_eV": {"r²SCAN+rVV10": -3.56, "rev-vdW-DF2": -3.16, "optB88-vdW": -3.0, "spread": "0.56 eV (16%)"}, "loss_by_heat": {"equation": "C₂H₆Si* → CH₃* + CH₃Si*", "doubts": ["Only the scission of one of each molecule's Si–C bonds was searched. Its other bonds may part far sooner.", "Some of these results are doubtful; see the notes after them."], "reaction_energy_eV": {"r²SCAN+rVV10": -0.12, "rev-vdW-DF2": -0.08, "optB88-vdW": -0.06, "spread": "0.06 eV (50%)"}, "vibrations": "calculated and estimated", "log10_rate_of_crossing_its_top_per_molecule_per_second": {"r²SCAN+rVV10": [8.1, 9.1, 9.8], "rev-vdW-DF2": [8.8, 9.7, 10.2], "optB88-vdW": [8.9, 9.7, 10.3], "spread": [0.8, 0.6, 0.5]}, "notes_on_the_results": {"doubts": ["By r²SCAN+rVV10 at 250 °C its product mostly falls back, so its rate of crossing is an upper limit on its decomposing by this path.", "In C₂H₆Si* → CH₃* + CH₃Si* nothing was followed to the gas. Its products lie where the path ended, which may be far above their lowest places. So the molecule may decompose nearly as fast as it crosses that top."]}}, "notes_on_the_results": {"doubts": ["The program warned of the cell with 2 molecules (density in vacuum).", "The program warned of the cell with 3 molecules (density in vacuum).", "The program warned of the cell with 4 molecules (density in vacuum).", "The program warned of the layer with a hole (density in vacuum)."]}}, "SiO₂": {"form": "a layer of SiC₂H₆Cl from SiMe₂Cl₂, held by Si–O bonds, in place of some of the face's H (SiMe₂Cl₂ + H* → SiC₂H₆Cl* + HCl)", "molecules_in_the_cell": 4, "molecules_per_nm2": 2.8, "height_Å": 3.1, "bonds_to_the_face": {"Si–O": {"for_each_molecule": 1.0, "mean_Å": 1.64}}, "share_of_the_face_hidden_from_above": 0.78, "widest_opening_from_above_Å": 2.3, "widest_opening_with_one_missing_Å": 5.5, "face's_protons_left_in_the_cell": {"O–H": 2}, "energy_of_adding_the_first_eV": {"r²SCAN+rVV10": -0.58, "rev-vdW-DF2": -0.55, "optB88-vdW": -0.71, "HSE06-D3(BJ)": -0.66, "ωB97M-V": -0.62, "spread": "0.16 eV (28%)"}, "loss_by_heat": {"equation": "C₂H₆ClOSi* + H* → C₂H₇ClOSi", "doubts": ["Some of these results are doubtful; see the notes after them."], "reaction_energy_with_the_by_product_in_the_gas_eV": {"r²SCAN+rVV10": 2.51, "rev-vdW-DF2": 2.23, "optB88-vdW": 2.52, "HSE06-D3(BJ)": 2.51, "ωB97M-V": 2.55, "spread": "0.32 eV (13%)"}, "vibrations": "calculated", "log10_rate_per_molecule_per_second": {"r²SCAN+rVV10": [-10.3, -5.6, -2.7], "rev-vdW-DF2": [-7.7, -3.8, -1.2], "optB88-vdW": [-10.3, -4.9, -1.7], "HSE06-D3(BJ)": [-10.2, -5.2, -2.2], "ωB97M-V": [-10.7, -5.8, -2.8], "spread": [3.0, 2.0, 1.6]}, "notes_on_the_results": {"doubts": ["The step C₂H₆ClOSi* + H* → C₂H₇ClOSi uses up a cell's 2 remaining acidic H, so by itself it can take at most 2 of its 4 molecules, and only thins the layer.", "The layer is crowded, in that its weakest molecule gains 0.3 eV less than a lone one in r²SCAN+rVV10. Any one molecule's loss can relieve that, so a fast loss may only thin the layer."]}}, "loss_by_H₂O": {"equation": "C₂H₆ClSi* + H₂O → C₂H₇ClOSi + H*", "doubts": ["Some of these results are doubtful; see the notes after them."], "reaction_energy_with_the_by_product_in_the_gas_eV": {"r²SCAN+rVV10": 0.28, "rev-vdW-DF2": 0.24, "optB88-vdW": 0.43, "HSE06-D3(BJ)": 0.43, "ωB97M-V": 0.39, "spread": "0.19 eV (68%)"}, "vibrations": "calculated", "log10_rate_per_molecule_per_second": {"r²SCAN+rVV10": [-7.7, -5.9, -4.7], "rev-vdW-DF2": [-7.4, -5.6, -4.4], "optB88-vdW": [-7.8, -6.0, -4.7], "HSE06-D3(BJ)": [-9.0, -7.0, -5.5], "ωB97M-V": [-9.2, -7.1, -5.6], "spread": [1.8, 1.5, 1.2]}, "notes_on_the_results": {"doubts": ["A stretch of its way has no located saddle, and a higher one may lie there.", "The layer is crowded, in that its weakest molecule gains 0.3 eV less than a lone one in r²SCAN+rVV10. Any one molecule's loss can relieve that, so a fast loss may only thin the layer."]}}, "notes_on_the_results": {"doubts": ["By r²SCAN+rVV10 this form wouldn't be taken up in 100 s at 100 Pa and then stay for a second, between 100 and 300 °C, so the layer may not form."]}}}, "precursor_on_a_full_layer": {"W(110)": {"note": "These take the layer as given, though r²SCAN+rVV10 doesn't show it to stay at 150 or 250 or 350 °C.", "cell": "1.48 nm², with 117 atoms in the slab and its layer, 2×2 k-points and a cutoff of 510 eV", "doubts": ["Some of these results are doubtful; see the notes after them."], "whole_molecule": {"held_by": "bonding of its Hf to an inhibitor's Cl and bonding of its Cl to the face's W", "shortest_distances_Å": {"its Cl to the face's W": 2.52, "its Hf to an inhibitor's Cl": 2.56}, "height_of_its_Hf_above_the_undisturbed_layer's_highest_heavy_atom_Å": 0.4, "bader_charge_of_the_bound_molecule_e": -0.1, "binding_energy_eV": {"r²SCAN+rVV10": -1.15, "rev-vdW-DF2": -0.94, "optB88-vdW": -1.15, "spread": "0.21 eV (18%)"}, "vibrations": "estimated", "desorption": {"log10_prefactor_per_second_at_250_C": 18.3, "log10_rate_constant_per_second": {"r²SCAN+rVV10": [5.3, 7.8, 9.5], "rev-vdW-DF2": [7.8, 9.9, 11.2], "optB88-vdW": [5.3, 7.8, 9.5], "spread": [2.5, 2.1, 1.7]}}}, "notes_on_the_results": {"doubts": ["The search moved inhibitors by up to 2.4 Å across the face, and the energies include that. No barrier to those moves was calculated, so the layer may block more than this shows."]}}, "SiO₂": {"note": "These take the layer as given, though r²SCAN+rVV10 doesn't show it to stay at 150 or 250 or 350 °C.", "cell": "1.45 nm², with 137 atoms in the slab and its layer, 1×1 k-points and a cutoff of 540 eV", "whole_molecule": {"held_by": "bonding of its Hf to an inhibitor's Cl", "shortest_distances_Å": {"its Hf to an inhibitor's Cl": 2.91}, "height_of_its_Hf_above_the_undisturbed_layer's_highest_heavy_atom_Å": 0.9, "bader_charge_of_the_bound_molecule_e": -0.03, "binding_energy_eV": {"r²SCAN+rVV10": -0.47, "rev-vdW-DF2": -0.37, "optB88-vdW": -0.6, "HSE06-D3(BJ)": -0.62, "ωB97M-V": -0.58, "spread": "0.25 eV (53%)"}, "vibrations": "estimated", "desorption": {"log10_rate_constant_per_second": {"r²SCAN+rVV10": [12.0, "at once", "at once"], "rev-vdW-DF2": ["at once", "at once", "at once"], "optB88-vdW": [10.4, 11.8, 12.7], "HSE06-D3(BJ)": [10.2, 11.6, 12.6], "ωB97M-V": [10.7, 12.1, 13.0]}}}, "fastest_reaction_by_r²SCAN+rVV10_at_250_C": {"equation": "O–H* + HfCl₄ → O–HfCl₃* + HCl", "sort": "exchange of its Cl with the face's O–H", "lengths_at_its_top_Å": {"O–H, parting": 1.45, "H–Cl, forming": 1.41, "Hf–O, forming": 2.09}, "reaction_energy_with_the_by_product_in_the_gas_eV": {"r²SCAN+rVV10": 0.33, "rev-vdW-DF2": 0.4, "optB88-vdW": 0.19, "HSE06-D3(BJ)": 0.2, "ωB97M-V": 0.15, "spread": "0.25 eV (76%)"}, "desorption_barrier_of_the_by_product_eV": {"r²SCAN+rVV10": 0.48, "rev-vdW-DF2": 0.39, "optB88-vdW": 0.45, "HSE06-D3(BJ)": 0.4, "ωB97M-V": 0.44, "spread": "0.09 eV (19%)"}, "vibrations": "calculated and from the clean face and estimated", "log10_prefactor_per_second_at_250_C": 13.1}, "other_reactions": [{"equation": "O–[C₂H₆ClSi]* + HfCl₄ → O–HfCl₃* + [C₂H₆ClSi]Cl, where the inhibitor's group is in square brackets", "r²SCAN+rVV10": {"reaction_energy_with_the_by_product_in_the_gas_eV": 0.43}}]}}, "precursor_on_a_layer_with_one_molecule_missing": {"W(110)": {"note": "These take the layer as given, though r²SCAN+rVV10 doesn't show it to stay at 150 or 250 or 350 °C.", "cell": "1.48 nm², with 106 atoms in the slab and its layer, 2×2 k-points and a cutoff of 510 eV", "doubts": ["Some of these results are doubtful; see the notes after them."], "not_searched": ["No further reaction was searched, since in the learned potential the precursor reacts freely with the face itself."], "whole_molecule": {"held_by": "bonding of its Hf to the face's W and bonding of its Cl to the face's W", "shortest_distances_Å": {"its Cl to the face's W": 2.51, "its Hf to the face's W": 2.79}, "height_of_its_Hf_above_the_undisturbed_layer's_highest_heavy_atom_Å": -1.2, "bader_charge_of_the_bound_molecule_e": -0.71, "binding_energy_eV": {"r²SCAN+rVV10": -2.94, "rev-vdW-DF2": -2.61, "optB88-vdW": -2.69, "spread": "0.33 eV (11%)"}, "vibrations": "estimated", "desorption": {"log10_prefactor_per_second_at_250_C": 18.3, "log10_rate_constant_per_second": {"r²SCAN+rVV10": [-15.9, -9.4, -4.9], "rev-vdW-DF2": [-12.1, -6.3, -2.3], "optB88-vdW": [-13.0, -7.0, -3.0], "spread": [3.8, 3.1, 2.6]}}}, "other_reactions": [{"equation": "HfCl₄ → its products* (Hf–Cl parted)", "doubts": ["Some of these results are doubtful; see the notes after them."], "r²SCAN+rVV10": {"reaction_energy_eV": -2.19}, "notes_on_the_results": {"doubts": ["No barrier was found.", "At 250 °C its product mostly falls back.", "That nothing hinders its way from the gas is the learned potential's finding alone."]}}], "notes_on_the_results": {"doubts": ["The search moved inhibitors by up to 3.1 Å across the face, and the energies include that. No barrier to those moves was calculated, so the layer may block more than this shows."]}}, "SiO₂": {"note": "These take the layer as given, though r²SCAN+rVV10 doesn't show it to stay at 150 or 250 or 350 °C.", "cell": "1.45 nm², with 128 atoms in the slab and its layer, 1×1 k-points and a cutoff of 540 eV", "whole_molecule": {"held_by": "bonding of its Hf to the face's O", "shortest_distances_Å": {"its Hf to the face's O": 2.3}, "height_of_its_Hf_above_the_undisturbed_layer's_highest_heavy_atom_Å": -1.1, "bader_charge_of_the_bound_molecule_e": -0.03, "binding_energy_eV": {"r²SCAN+rVV10": -0.91, "rev-vdW-DF2": -0.68, "optB88-vdW": -0.96, "HSE06-D3(BJ)": -1.03, "ωB97M-V": -1.01, "spread": "0.35 eV (38%)"}, "vibrations": "estimated", "desorption": {"log10_prefactor_per_second_at_250_C": 17.6, "log10_rate_constant_per_second": {"r²SCAN+rVV10": [6.8, 8.9, 10.3], "rev-vdW-DF2": [9.6, 11.2, 12.2], "optB88-vdW": [6.2, 8.4, 9.9], "HSE06-D3(BJ)": [5.4, 7.7, 9.3], "ωB97M-V": [5.6, 7.9, 9.5], "spread": [4.2, 3.5, 2.9]}}}, "fastest_reaction_by_r²SCAN+rVV10_at_250_C": {"equation": "O–H* + HfCl₄ → O–HfCl₃* + HCl", "sort": "exchange of its Cl with the face's O–H", "lengths_at_its_top_Å": {"O–H, parting": 1.5, "H–Cl, forming": 1.38, "Hf–O, forming": 2.05}, "reaction_energy_with_the_by_product_in_the_gas_eV": {"r²SCAN+rVV10": -0.22, "rev-vdW-DF2": -0.11, "optB88-vdW": -0.31, "HSE06-D3(BJ)": -0.34, "ωB97M-V": -0.34, "spread": "0.23 eV (105%)"}, "vibrations": "calculated and from the clean face and estimated", "log10_prefactor_per_second_at_250_C": 13.1}, "other_reactions": [{"equation": "O–[C₂H₆ClSi]* + HfCl₄ → O–HfCl₃* + [C₂H₆ClSi]Cl, where the inhibitor's group is in square brackets", "r²SCAN+rVV10": {"reaction_energy_with_the_by_product_in_the_gas_eV": -0.14}}]}}, "comparison": {"about": "These are calculated steps on ideal slabs, and no forecast of whether or where a film grows, even where the methods agree. A rule that we built on such steps called 22 of 50 published cases of selective deposition rightly (44%), where always saying “no selectivity” gets 25. What follows comes from the same states as the rates above. The precursor's uptake is how often an empty site gains it for at least a second. Where the bound molecule stays that long, every collision is assumed to count, less any that a calculated saddle before that state turns back. Otherwise it's the collisions times the chance of its likeliest reaction that leaves its central atom there. It has a range where a product can fall back or carry that atom off, or where the whole molecule, if it ignored its neighbours, would fill most sites but leaves within a second, as the further step that uses that state up takes a second or no time. Where r²SCAN+rVV10 has a by-product leave within that second, its calculated exit is the further step, and gives no range. By our own criterion the inhibitor stays where a lone molecule takes the layer's form within 100 s at 100 Pa, and then can't return to the gas within a second. A form that loses an H to a metal, or an acidic one to a bare metallic nitride's N or a metal's adsorbed O (whose hop to the metal is assumed), stays instead unless it's over 0.2 eV uphill in free energy, with that H adsorbed or gone as H₂ at 0.1 Pa, and always where we lack the H's energy. The layer is then taken to be complete, unless heat removes one of its molecules, or takes one over the top of a scission on a metal (other than a β hydrogen's), within a second, which may only thin it, and the precursor then has no rate. Nor has it where a form that wouldn't last crosses such a top, or loses one of two fragments other than H, sooner than it returns to the gas. Otherwise, where no form stays the surface is taken to be clean, though a few molecules may still break there, and where only another form does, whose layer wasn't calculated, the precursor has no rate. A layer is full by our own cut-off on what a further molecule gains, and a missing molecule's site is as it was before the inhibitor came. Further bonds, cross-links and reactions of a molecule's leftover ligands are left out, and only a few sorts of loss were searched. A form that has given off a by-product is assumed not to return, though on a hydroxylated oxide it might, by taking a neighbouring OH's proton.", "the_inhibitor's_fate": {"W(110)": {"note": "These leave out a possible way of decomposing, which wasn't searched.", "r²SCAN+rVV10": ["thins or decomposes", "thins or decomposes", "thins or decomposes"], "rev-vdW-DF2": ["thins or decomposes", "thins or decomposes", "thins or decomposes"], "optB88-vdW": ["thins or decomposes", "thins or decomposes", "thins or decomposes"]}, "SiO₂": {"r²SCAN+rVV10": ["reacts too slowly to stay", "reacts too slowly to stay", "reacts too slowly to stay"], "rev-vdW-DF2": ["reacts too slowly to stay", "reacts too slowly to stay", "reacts too slowly to stay"], "optB88-vdW": ["reacts too slowly to stay", "reacts too slowly to stay", "stays"], "HSE06-D3(BJ)": ["reacts too slowly to stay", "reacts too slowly to stay", "reacts too slowly to stay"], "ωB97M-V": ["reacts too slowly to stay", "reacts too slowly to stay", "reacts too slowly to stay"]}}, "log10_of_the_precursor's_uptake_on_W(110)_over_that_on_SiO₂": {"without the inhibitor": {"r²SCAN+rVV10": [0.0, 0.0, 0.0], "rev-vdW-DF2": [0.1, 0.4, 1.0], "optB88-vdW": [0.0, 0.0, 0.1], "spread": [0.1, 0.4, 1.0]}}, "at_250_C": {"the inhibitor": "By r²SCAN+rVV10, on W(110) the inhibitor thins or decomposes, and on SiO₂ it reacts too slowly to stay. On W(110) heat breaks up a better-held molecule of the layer in very roughly 10^-9 s (C₂H₆Si* → CH₃* + CH₃Si*, -0.1 eV), though its fragments may rejoin. What that leaves can differ from the calculated gap. On SiO₂ the inhibitor would react in about 10^2.7 s, so a longer dose or a slightly lower barrier would leave some of it.", "without the inhibitor": "By r²SCAN+rVV10, on W(110) the precursor binds by 3.1 eV and stays, and is assumed to be taken up at every collision, which is an upper limit, as any barrier on its way in is left out. On SiO₂ the precursor is taken up by reacting (O–H* + HfCl₄ → O–HfCl₃* + HCl), at about 10^4 s⁻¹. Its calculated uptake is within tenfold on the two by all 3 methods. It's over 1 s⁻¹ on both by all 3 methods."}}}